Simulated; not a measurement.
{"formula": "C12H10Mn2N4O10", "space_group": "P2_1/c", "property": "effective masses", "method": {"name": "r²SCAN+rVV10 without spin–orbit coupling or phonons, as the bare bands' conductivity masses, averaged over each edge's carriers at 300 K", "program": "The DFT code and BoltzTraP2 26.3.1"}, "notes": ["The layers lie in the bc plane.", "A carrier's mass is the harmonic mean over directions.", "The distance to the next band is the least at one k-point, among the states within 0.1 eV of the edge.", "The moments are held in their order, which a real crystal may have lost at 300 K. Another order, even of nearly the same energy, can halve or double a heavy mass.", "Values are capped at 50 mₑ. A heavier mass is only rough, and the interpolation's noise can make it far too light.", "Coordinates of k are in the reciprocal axes of the conventional cell.", "The remaining notes are on the crystal's structure and ground state.", "Without a U, the gap in r²SCAN+rVV10 of a compound with moments on an open d shell can be several times too narrow.", "r²SCAN+rVV10 can choose the wrong magnetic order, or give one to a crystal that really has none."], "caution": "Some of these results are doubtful; see the notes after them.", "values": {"electron_mass_mₑ": 16, "electron_masses_by_direction_mₑ": {"at 4° from the normal to the bc plane": 12, "along b": 15, "at 4° from c": 29}, "electron_mass_within_layers_mₑ": 20, "electron_density_of_states_mass_mₑ": 11, "effective_density_of_conduction_states_at_300_K_per_cm3": 9.1e+20, "conduction_bottom_at": "near k = (0.14, 0.06, −0.5)", "distance_to_the_next_conduction_band_of_its_spin_eV": 0.0, "hole_mass_mₑ": "over 50", "hole_masses_by_direction_mₑ": {"at 17° from c": "over 50", "along b": "over 50", "at 17° from the normal to the bc plane": "over 50"}, "hole_mass_within_layers_mₑ": "over 50", "hole_density_of_states_mass_mₑ": 24, "effective_density_of_valence_states_at_300_K_per_cm3": 3e+21, "valence_top_at": "zone-boundary point k = (0.5, 0, −0.5)", "distance_to_the_next_valence_band_of_its_spin_eV": 0.0}, "structure": {"cell": {"a": 7.373, "b": 11.158, "c": 10.814, "beta": 121.44}, "sites": [["Mn", "4e", 0.2025, 0.1745, 0.4848], ["C", "4e", 0.2058, 0.1573, 0.7735], ["C", "4e", 0.2293, 0.0728, 0.8905], ["C", "4e", 0.2509, 0.6167, 0.4746], ["C", "4e", 0.2669, 0.0516, 0.1129], ["C", "4e", 0.2698, 0.5718, 0.6004], ["C", "4e", 0.4106, 0.5477, 0.9635], ["O", "4e", 0.1353, 0.6496, 0.1126], ["O", "4e", 0.1532, 0.2368, 0.28], ["O", "4e", 0.2276, 0.5154, 0.9323], ["O", "4e", 0.244, 0.1155, 0.682], ["O", "4e", 0.4613, 0.6487, 0.9411], ["N", "4e", 0.2354, 0.5442, 0.371], ["N", "4e", 0.2426, 0.1243, 0.0067], ["H", "4e", 0.1627, 0.5982, 0.0511], ["H", "4e", 0.1881, 0.6054, 0.2051], ["H", "4e", 0.2516, 0.7119, 0.4557], ["H", "4e", 0.2774, 0.0955, 0.2059], ["H", "4e", 0.2862, 0.6313, 0.6846]], "relaxed_in": "r²SCAN+rVV10", "starting_structure": "a measured one from the Crystallography Open Database"}, "ground_state": {"method": "r²SCAN+rVV10", "program": "dft", "energy_above_hull_meV_per_atom": 176, "magnetic_order": "antiferromagnetic"}, "notes_on_the_results": {"notes": ["The valence band comes within 0.02 eV of its top at a point near k = (0.14, 0.06, −0.5) too.", "Holes, whose edge lies at the zone-boundary point k = (0.5, 0, −0.5): 120 mₑ at 17° from c, 260 along b and 340 at 17° from the normal to the bc plane, with a harmonic mean of 200. Within the layers the mass runs from 130 mₑ along c to 260 along b, with a harmonic mean of 170. Their band comes within 0.02 eV of that edge at a point near k = (0.14, 0.06, −0.5), where the gap counts as direct. Their density-of-states mass, with all bands and valleys, is 24.3 mₑ. At the edge's own wavevector, the next band of its spin lies 0.01 eV lower. Among the states within 0.1 eV of the edge, that vertical distance falls to zero.", "The gap of these bands, 1.44 eV, is well under HSE06's, 3.16, so their edges may be other states than the real ones, or have other shapes.", "A check of the slopes at some points suggests that the interpolation makes the electrons about 11% too heavy.", "The remaining notes are on the crystal's structure and ground state.", "Its volume ends 5% smaller than in the measured structure from which it began. The calculation leaves out thermal and zero-point expansion."], "on_the_method": {"known_error": "We have no test on magnets or on bands as narrow as its electrons' and holes', whose masses depend strongly on the functional, and whose real carriers often hop as small polarons."}}, "run_times": {"this_property": ["r²SCAN+rVV10 single point with band energies, 6 runs (76 atoms, 60 k-points, spin-polarised): from 51 s (bands at 9 k-points) to 11 min (bands at 320 k-points) on 16 vCPUs (AMD EPYC), summing to 28 min.", "BoltzTraP2, band interpolation and Boltzmann transport (76 atoms, 24 bands, 140 irreducible k-points): 6 s on 4 vCPUs (AMD EPYC).", "Together these used 7.5 vCPU-hours."]}}